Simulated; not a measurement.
{"formula": "PbFe2Cl8", "space_group": "C2/m", "property": "electric field gradients and quadrupole couplings", "method": {"name": "r²SCAN+U+rVV10 (U = 2.5 eV on Fe)", "program": "dft", "known_error": "In our tests on 74 crystals, none a known magnet or with a U, 83 quadrupole couplings lay typically 10% from the measured ones, but small ones can be far off, and in four salts with nearly degenerate d orbitals Fe's Mössbauer splittings were mostly 1.6 to 3 times too large."}, "notes": ["The gradients are for atoms at rest. Vzz is the tensor's principal value of largest size. A coupling is the size of eQVzz/h, for the isotope's tabulated quadrupole moment Q (Stone, IAEA, INDC(NDS)-0833, 2021). A site's number counts its element's sites in the structure's order.", "Spin–orbit coupling is left out, which can move the gradients at and beside Pb. In our tests it moved some heavy elements' by next to nothing, and Bi's in Bi₂Se₃ by over half.", "We haven't compared a gradient at Pb with measurement, so the known error doesn't cover it.", "The gradients are those of the magnetic state, whose order, uneven filling of the orbitals or slight distortion can give a site a gradient or an asymmetry that the structure's symmetry forbids. Where it makes a site's atoms differ, the largest is given. An NQR line leaves out the hyperfine field of that order, which would split it.", "The remaining notes are on the crystal's structure and ground state.", "In our tests on five chlorides and bromides, the gap in r²SCAN with a U was up to 1.5 eV too narrow.", "r²SCAN+U+rVV10 can choose the wrong magnetic order, or give one to a crystal that really has none."], "caution": "Some of these results are doubtful; see the notes after them.", "structure": {"cell": {"a": 12.684, "b": 7.167, "c": 6.976, "beta": 104.16}, "sites": [["Pb", "2a", 0, 0, 0], ["Fe", "4i", 0.2036, 0, 0.6797], ["Cl", "4i", 0.1747, 0, 0.351], ["Cl", "4i", 0.3791, 0, 0.7896], ["Cl", "8j", 0.1189, 0.2382, 0.7821]], "relaxed_in": "r²SCAN+U+rVV10 (U = 2.5 eV on Fe)", "starting_structure": "a calculated one from the Alexandria database"}, "values": {"sites": {"Pb": {"Vzz_1e21_V_per_m2": -12.0, "asymmetry": 0.69}, "Fe": {"Vzz_1e21_V_per_m2": -4.49, "asymmetry": 0.21}, "Cl1": {"Vzz_1e21_V_per_m2": 12.2, "asymmetry": 0.1, "Vzz_axis": "towards a neighbouring Fe", "isotope": "35Cl", "quadrupole_coupling_size_MHz": 24.2, "highest_NQR_line_MHz": 12.1}, "Cl2": {"Vzz_1e21_V_per_m2": 10.0, "asymmetry": 0.16, "Vzz_axis": "towards a neighbouring Fe", "isotope": "35Cl", "quadrupole_coupling_size_MHz": 19.8, "highest_NQR_line_MHz": 9.93}, "Cl3": {"Vzz_1e21_V_per_m2": 7.95, "asymmetry": 0.94, "Vzz_axis": "at 13° to its shortest bond (to Fe)", "isotope": "35Cl", "quadrupole_coupling_size_MHz": 15.7, "highest_NQR_line_MHz": 8.94}}}, "ground_state": {"method": "r²SCAN+U+rVV10", "program": "dft", "energy_above_hull_meV_per_atom": 64, "magnetic_order": "antiferromagnetic"}, "notes_on_the_results": {"notes": ["By Löwdin's projections, Cl1's p orbital along the axis of Vzz holds 1.71 electrons, and the two across it 1.91 each on average; Cl2's p orbital along the axis of Vzz holds 1.73 electrons, and the two across it 1.89 each on average; Cl3's p orbital along the axis of Vzz holds 1.74 electrons, and the two across it 1.86 each on average. These counts move charge from anions to cations, so they compare only between sites with like neighbours, and to about 0.03 electron. In our tests an imbalance of under 0.2 electron followed the gradient poorly.", "Where the asymmetry is near 1, Vzz's sign and axis say little.", "The remaining notes are on the crystal's structure and ground state.", "The crystal's relaxation moved far from the starting structure.", "Another structure of this formula, one built by analogy with a form of SrFe₂Cl₈, in space group C2/c, lies 10 meV per atom below the crystal."]}, "run_times": {"this_property": ["r²SCAN+U+rVV10 single point with electric field gradients (22 atoms, 72 k-points, spin-polarised): 41 s on 16 vCPUs (Intel Xeon).", "r²SCAN+U+rVV10 single point (22 atoms, 72 k-points, spin-polarised): 24 s on 16 vCPUs (AMD EPYC).", "Together these used 17 vCPU-minutes."]}}